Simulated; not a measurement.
{"formula": "TaRuB", "space_group": "Pmma", "property": "Mössbauer parameters", "of": {"nucleus": "99Ru"}, "method": {"name": "r²SCAN", "program": "dft", "known_error": "In our tests its isomer shifts missed 11 measured ones by 0.06 mm/s on average, of a range of 1.9."}, "notes": ["The parameters are for atoms at rest. Velocities are for the γ ray of 89.4 keV. The coupling is eQVzz, for the excited level's tabulated quadrupole moment Q of +231 mb (Stone, IAEA, INDC(NDS)-0833, 2021). A site's number counts its element's sites in the structure's order.", "The isomer shift is against Ru metal, from the density at the nucleus by a straight line that is fitted to the measured shifts of 11 sites. Four of those are complex ions, which we calculated in salts of our own choice. We haven't compared this nucleus's calculated couplings with measured ones.", "Spin–orbit coupling is left out, which can move the gradients at and beside Ta. In our tests it moved some heavy elements' by next to nothing, and Bi's in Bi₂Se₃ by over half.", "Where the asymmetry is near 1, the signs and Vzz's axis say little.", "The remaining notes are on the crystal's structure and ground state.", "A real form can lie above another if it is made at high pressure or temperature. DFT can also misrank two forms, as r²SCAN puts rutile above anatase, and hcp Co above bcc."], "caution": "The crystal's structure or ground state is in some doubt; see the notes after the results.", "values": {"sites": {"Ru1": {"isomer_shift_mm_per_s": -0.05, "quadrupole_coupling_mm_per_s": 0.43, "Vzz_1e21_V_per_m2": 5.54, "asymmetry": 0.38, "Vzz_axis": "along b"}, "Ru2": {"isomer_shift_mm_per_s": -0.12, "quadrupole_coupling_mm_per_s": 0.64, "Vzz_1e21_V_per_m2": 8.22, "asymmetry": 0.92, "Vzz_axis": "along b"}}, "mean_isomer_shift_mm_per_s": -0.09}, "structure": {"cell": {"a": 10.823, "b": 3.18, "c": 6.323}, "sites": [["Ta", "2e", 0.25, 0, 0.1443], ["Ta", "4i", 0.044, 0, 0.7775], ["Ru", "2f", 0.25, 0.5, 0.7984], ["Ru", "4j", 0.1251, 0.5, 0.4263], ["B", "2e", 0.25, 0, 0.5508], ["B", "4j", 0.0841, 0.5, 0.05]], "relaxed_in": "r²SCAN", "starting_structure": "a calculated one from the Materials Project"}, "ground_state": {"method": "r²SCAN", "program": "dft", "energy_above_hull_meV_per_atom": 15, "magnetic_order": "none"}, "notes_on_the_results": {"notes": ["By Löwdin's projections, Ru1's d orbitals hold 7.20 electrons, and dxy + dx²−y² − (dxz + dyz)/2 − dz² is −0.09, with z along the axis of Vzz; Ru2's d orbitals hold 7.23 electrons, and dxy + dx²−y² − (dxz + dyz)/2 − dz² is −0.01, with z along the axis of Vzz. These counts move charge from anions to cations, so they compare only between sites with like neighbours, and to about 0.03 electron. A positive imbalance makes Vzz more positive, but uneven p orbitals, which aren't counted, often outweigh it.", "The remaining notes are on the crystal's structure and ground state.", "The crystal lies 15 meV per atom above another structure of this formula, one from the Materials Project in space group Pbam."]}, "run_times": {"this_property": ["r²SCAN single point with electric field gradients, 2 runs (18 atoms): 10 s (384 k-points) and 14 s (850 k-points) on 16 vCPUs (AMD EPYC).", "r²SCAN single point (18 atoms, 384 k-points): 13 s on 16 vCPUs (AMD EPYC).", "Together these used 9.9 vCPU-minutes."]}}